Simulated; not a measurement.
{"formula": "La2NiIr3As4", "space_group": "P-4m2", "property": "Bader charges", "method": {"name": "r²SCAN, with Bader's analysis of the density", "program": "our DFT code", "known_error": "In our tests on over 100 crystals, our DFT code's and VASP's mean charges of an element differed by 0.01 e in the median, and by about 0.3 e at most, in perchlorates, where our DFT code's match a calculation with all the electrons."}, "notes": ["Sites are numbered by element in the order of the structure's list, and are given only where an element's atoms differ by 0.05 e or more.", "A Bader charge is not an oxidation state: in a salt it's usually smaller, and in an alloy it also counts how the atoms share the space.", "Our own script averages the atoms' charges, and gives any maximum of the density on a bond between two like atoms of a non-metal or metalloid to those atoms.", "Electrons between the atoms, as in an electride, count as an atom's unless the density has a maximum there.", "The values leave out spin–orbit coupling.", "The remaining notes are on the crystal's structure and ground state.", "r²SCAN can give a metal moments that are too large, or that the real one lacks, and can choose the wrong order."], "caution": "The crystal's structure or ground state is in some doubt; see the notes after the results.", "structure": {"cell": {"a": 4.348, "c": 9.827}, "sites": [["La", "2g", 0, 0.5, 0.2508], ["Ni", "1a", 0, 0, 0], ["Ir", "1b", 0.5, 0.5, 0], ["Ir", "2g", 0, 0.5, 0.6157], ["As", "1c", 0.5, 0.5, 0.5], ["As", "1d", 0, 0, 0.5], ["As", "2g", 0, 0.5, 0.8683]], "relaxed_in": "r²SCAN", "starting_structure": "a calculated one from the Alexandria database"}, "values": {"mean_charges_e": {"La": 1.61, "Ni": 0.07, "Ir": -0.81, "As": -0.21}, "charges_of_unlike_sites_e": {"Ir1": -0.77, "Ir2": -0.83, "As1": -0.03, "As2": -0.04, "As3": -0.39}, "mean_basin_volumes_Å3": {"La": 20.4, "Ni": 13.8, "Ir": 20.8, "As": 17.2}}, "ground_state": {"method": "r²SCAN", "program": "our DFT code", "energy_above_hull_meV_per_atom": 26, "magnetic_order": "antiferromagnetic", "kind_of_order_is_decided_in_this_method": false}, "notes_on_the_results": {"notes": ["The remaining notes are on the crystal's structure and ground state.", "The magnetic order is undecided, since the lowest states are too close to rank with confidence."]}, "run_times": {"this_property": ["Our DFT code, r²SCAN single point with Bader charges (20 atoms, 256 k-points, spin-polarised): 1.7 min on 16 vCPUs (AMD EPYC)."]}}